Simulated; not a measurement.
{"material": "C49-TiSi₂ on GaP(110)", "family": "semiconductors under one contact", "design": {"semiconductor": "GaP", "face": "(110)", "contact": "C49-TiSi2"}, "name": "C49-TiSi₂ on GaP(110)", "semiconductor": "GaP", "semiconductor_face": "(110)", "contact": "C49-TiSi2", "contact_structure": "C49", "contact_space_group": "Cmcm", "spin": "none, so any magnetic order is left out", "terminating_element": null, "segregated_element": null, "method": "Periodic cells of alternating semiconductor and contact, each with two interfaces and its own orientation of the contact, which takes the strain. The learned potential PET-MAD chose each cell's endings and arrangement. Our DFT code then relaxed all but the semiconductor's middle in r²SCAN (PAW, 480 eV). A barrier joins r²SCAN's Fermi level to the bulk's HSE06 band edges through the electrostatic potential in that middle, with spin–orbit coupling in the valence edge. It and the interface energy are means of the cell's two interfaces. The interface energy is against the bulk semiconductor and the strained contact, whose strain energy is the learned potential's, at the chemical potentials given, which are in the middle of any range that is left free, and against the pure element for any added atoms. That with no reservoir has each cell at the potentials that favour it least, of those that the two crystals allow. A relaxation has settled once its forces are under 0.12 eV/Å and the next step promises under 0.03 eV, or once they are under 0.35 eV/Å and two steps have gained under 0.03 eV.", "check_against_measurements": {"summary": "The calculated electron barriers were compared with 84 published values, for cleanly laid metals and a few silicides on 16 semiconductors, and their difference between two semiconductors under one contact was 0.42 eV off (root mean square), or 0.38 eV without two partly finished cases. Diamond, SiC, GaN and ZnO were then set aside, as their barriers had been 0.6 to 1.2 eV off in separate checks of changing the contact, and on the other eleven it was 0.30 eV off, against 0.58 eV for predicting none, with barriers that were 0.16 eV too low on average, and nearly 0.4 eV on ZnS, ZnTe and CdTe. The difference between two contacts on one III–V crystal was worse than predicting none, and so was that between two nitrides or other such compounds on Si or Ge. On Ge, counting a later comparison, six of the seven contacts that were calculated under 0.35 eV measure 0.49 to 0.60. The ordered alloys, InAs, GaSb, AlSb, AlP, BP, BAs, BeTe, CdSe, the polar faces of CdS, compound contacts on any of these but Si and Ge, hole barriers, interface energies and the effect of changing the face are unchecked.", "properties": {"electron barrier": {"bar": "missed, with an error in a change of 0.42 eV, against a bar of 0.40 and 1.50 for predicting no change, once two partly finished cases are counted", "least_change_taken_as_resolved": "0.45 eV"}}, "failed": {"a barrier's change between two contacts on one III–V crystal": "an error in a change of 0.22 eV, against a bar of 0.40 and 0.17 for predicting no change", "a barrier's change between two nitrides or other such compounds on Si or Ge": "an error in a change of 0.36 eV, against a bar of 0.40 and 0.26 for predicting no change"}}, "notes": ["with one cell, the barrier is that of the arrangement found, and another search could give a different one", "every interface is clean and at 0 K; the search lets the outer 3 to 4 Å of each crystal mix, which for a reactive metal can take up most or all of the contact, as that may be only 11 Å thick", "the search is short and can miss the lowest arrangement, and the barriers have no image lowering or band bending", "the k-mesh is shifted to leave out the zone's centre, so states at a band's very edge aren't sampled; a negative barrier means that the Fermi level lies in the band, and its size is rough", "VASP supplied the band edges' small steps from the k-mesh to the true extrema, and the spin–orbit shift"], "caution": "Some of these results are doubtful; see the notes after them.", "electron_barrier_eV": 1.23, "hole_barrier_eV": 1.0, "hse06_band_gap_eV": 2.23, "interface_energy_J_per_m2": 0.89, "interface_energy_with_no_reservoir_J_per_m2": 1.57, "values_are": "means over the cells", "cells_without_a_result": 0, "barrier_standard_error_eV": 0.14, "barrier_standard_error_is": "from the 0.14 eV by which such a contact's cells usually scatter", "chemical_potentials_against_the_elements_eV": {"Ga": -0.53, "P": -0.53, "Ti": -0.83, "Si": -0.41}, "cells": [{"contact_face": "(021)", "contact_strains_percent": [3.0, 0.9], "area_angstrom2": 84.0, "formula": "Ga52P56Si48Ti30", "electron_barrier_eV": 1.23, "hole_barrier_eV": 1.0, "interface_energy_J_per_m2": 0.89, "k_mesh": [4, 4, 1], "largest_force_eV_per_angstrom": 0.057, "relaxation_settled": true, "thickest_mixed_layer_angstrom": 0.0, "contact_atoms": 78, "contact_atoms_over_3.6_angstrom_from_the_semiconductors": 50, "structure_from_the_learned_potential": {"lattice_angstrom": [[7.707, 5.45, 0.0], [-7.707, 5.45, 0.0], [-5.171, -1.832, 39.946]], "species": ["Ti", "Ti", "Ti", "Si", "Si", "Si", "Si", "Si", "Si", "Si", "Si", "Si", "Si", "Si", "Si", "Ti", "Ti", "Ti", "Ti", "Ti", "Ti", "P", "P", "Ga", "P", "Ga", "P", "P", "P", "Ga", "Ga", "P", "P", "Ga", "P", "Ga", "Ga", "P", "Ga", "Ga", "Ga", "Ga", "Ga", "P", "P", "P", "P", "Ga", "P", "Ga", "P", "Ga", "P", "Ga", "P", "Ga", "P", "Ga", "P", "Ga", "P", "Ga", "P", "Ga", "P", "Ga", "P", "Ga", "P", "Ga", "P", "Ga", "P", "Ga", "P", "Ga", "P", "Ga", "P", "Ga", "P", "Ga", "P", "Ga", "P", "Ga", "P", "Ga", "P", "Ga", "P", "Ga", "P", "Ga", "P", "Ga", "P", "Ga", "P", "Ga", "P", "Ga", "P", "P", "P", "P", "P", "Ga", "Ga", "Ga", "Ga", "Ga", "Ga", "P", "Ga", "P", "Ga", "P", "P", "Ga", "Ga", "P", "P", "P", "Ga", "P", "Ga", "P", "P", "Ti", "Ti", "Ti", "Ti", "Ti", "Ti", "Si", "Si", "Si", "Si", "Si", "Si", "Si", "Si", "Si", "Si", "Si", "Si", "Ti", "Ti", "Ti", "Ti", "Ti", "Ti", "Si", "Si", "Si", "Si", "Si", "Si", "Si", "Si", "Si", "Si", "Si", "Si", "Ti", "Ti", "Ti", "Ti", "Ti", "Ti", "Si", "Si", "Si", "Si", "Si", "Si", "Si", "Si", "Si", "Si", "Si", "Si", "Ti", "Ti", "Ti"], "cartesian_positions_angstrom": [[-1.827, 8.523, -16.772], [-1.836, 4.812, -16.747], [5.87, 6.654, -16.683], [0.785, 4.903, -16.099], [0.806, 8.424, -16.077], [0.742, 1.187, -16.064], [-3.817, 6.695, -15.822], [3.824, 4.819, -15.637], [-3.858, 3.019, -15.57], [-1.536, 6.713, -15.074], [5.998, 4.78, -14.73], [-1.697, 3.046, -14.644], [-6.116, 4.779, -14.598], [1.536, 3.027, -14.581], [1.64, 6.697, -14.366], [-3.543, 5.074, -13.931], [-3.562, 8.354, -13.922], [4.247, 6.524, -13.83], [-0.258, 4.948, -13.758], [-0.228, 8.458, -13.715], [-0.236, 1.072, -13.636], [-5.452, 6.733, -13.176], [-1.894, 6.646, -12.853], [1.891, 8.204, -11.795], [3.82, 4.397, -11.767], [-1.932, 2.456, -11.737], [-0.006, 9.891, -11.693], [-3.816, 3.988, -11.687], [-0.008, 3.959, -11.528], [2.025, 2.818, -11.342], [-1.95, 8.553, -11.312], [1.876, 6.856, -9.76], [-1.934, 6.848, -9.642], [-3.811, 5.362, -9.709], [5.79, 6.826, -9.59], [-0.01, 5.437, -9.664], [3.838, 5.537, -9.639], [-5.69, 6.787, -9.537], [0.022, 10.972, -9.561], [1.931, 8.161, -7.763], [-1.909, 2.722, -7.68], [-1.941, 8.174, -7.682], [1.944, 2.733, -7.65], [3.848, 4.11, -7.734], [-3.837, 4.068, -7.727], [0.006, 9.519, -7.71], [0.01, 4.098, -7.702], [-3.855, 5.439, -5.791], [1.933, 6.821, -5.804], [0.004, -0.007, -5.779], [-1.931, 6.805, -5.772], [0.01, 5.456, -5.778], [-1.918, 1.355, -5.767], [3.857, 5.456, -5.784], [1.929, 1.352, -5.757], [-1.927, 8.175, -3.854], [-3.854, 4.088, -3.854], [1.927, 2.725, -3.854], [0.0, 9.538, -3.854], [1.927, 8.175, -3.854], [0.0, 4.088, -3.854], [-1.927, 2.725, -3.854], [3.854, 4.088, -3.854], [0.0, 0.0, -1.927], [-1.927, 6.812, -1.927], [3.854, 5.45, -1.927], [1.927, 1.362, -1.927], [-3.854, 5.45, -1.927], [1.927, 6.812, -1.927], [0.0, 5.45, -1.927], [-1.927, 1.362, -1.927], [1.927, 2.725, 0.0], [0.0, 9.538, 0.0], [-1.927, 2.725, 0.0], [3.854, 4.088, 0.0], [-1.927, 8.175, 0.0], [-3.854, 4.088, 0.0], [1.927, 8.175, 0.0], [0.0, 4.088, 0.0], [3.854, 5.45, 1.927], [1.927, 1.362, 1.927], [0.0, 5.45, 1.927], [-1.927, 1.362, 1.927], [0.0, 0.0, 1.927], [-1.927, 6.812, 1.927], [-3.854, 5.45, 1.927], [1.927, 6.812, 1.927], [-1.927, 2.725, 3.854], [3.854, 4.088, 3.854], [1.927, 8.175, 3.854], [0.0, 4.088, 3.854], [1.927, 2.725, 3.854], [0.0, 9.538, 3.854], [-1.927, 8.175, 3.854], [-3.854, 4.088, 3.854], [-0.003, 5.439, 5.782], [-1.934, 1.367, 5.802], [-3.852, 5.435, 5.793], [1.919, 6.8, 5.764], [3.852, 5.452, 5.786], [1.93, 1.351, 5.771], [-0.009, 0.002, 5.779], [-1.928, 6.797, 5.755], [-0.009, 9.539, 7.701], [-0.006, 4.059, 7.71], [-3.87, 4.06, 7.726], [3.86, 4.099, 7.732], [-1.942, 8.173, 7.65], [1.942, 2.714, 7.684], [1.91, 8.165, 7.678], [-1.932, 2.701, 7.764], [-0.025, 5.508, 9.564], [3.871, 5.522, 9.636], [-2.018, 6.775, 9.537], [0.014, 10.874, 9.664], [1.918, 6.809, 9.582], [-3.894, 5.347, 9.712], [-5.771, 6.834, 9.641], [5.832, 6.841, 9.76], [1.956, 3.088, 11.311], [-2.023, 8.256, 11.341], [0.012, 9.394, 11.523], [-3.893, 3.968, 11.688], [0.005, 4.417, 11.689], [1.932, 7.884, 11.721], [3.889, 4.39, 11.767], [-1.895, 2.725, 11.802], [-5.809, 6.631, 12.853], [-2.247, 6.724, 13.174], [0.242, 6.502, 13.631], [0.236, 2.998, 13.71], [0.266, 10.379, 13.757], [3.47, 6.505, 13.822], [3.568, 2.89, 13.916], [-4.164, 5.057, 13.929], [6.071, 6.686, 14.358], [-1.526, 8.46, 14.582], [-1.592, 4.76, 14.593], [1.697, 8.474, 14.639], [1.713, 4.766, 14.728], [-6.174, 6.698, 15.072], [-3.85, 3.005, 15.568], [3.887, 4.804, 15.635], [-3.891, 6.681, 15.819], [-0.737, 6.618, 16.063], [-0.803, 2.96, 16.072], [-0.775, 10.336, 16.102], [1.843, 6.634, 16.679], [-5.862, 4.796, 16.74], [1.831, 3.06, 16.765], [5.149, 6.652, 16.997], [-2.525, 8.465, 17.027], [-2.557, 4.82, 17.022], [0.041, 1.203, 17.668], [0.06, 8.463, 17.621], [0.044, 4.823, 17.643], [-4.56, 6.653, 18.068], [3.217, 8.439, 17.939], [3.213, 4.851, 17.968], [-2.277, 6.642, 18.832], [-2.272, 3.012, 18.828], [5.441, 4.836, 18.828], [0.871, 6.639, 19.177], [0.86, 3.035, 19.212], [0.865, 10.27, 19.19], [3.46, 6.642, 19.828], [3.46, 3.033, 19.833], [-4.256, 4.814, 19.826], [-0.908, 1.209, 20.108], [-0.915, 8.44, 20.106], [-0.923, 4.838, 20.12], [-6.025, 6.655, 20.74], [1.675, 8.446, 20.744], [1.669, 4.839, 20.774], [-2.9, 6.642, 21.119], [-2.911, 3.016, 21.112], [4.813, 4.832, 21.113], [-0.682, 6.628, 22.007], [-0.681, 3.036, 21.976], [-0.612, 10.279, 21.874], [2.483, 6.654, 22.325], [2.492, 3.01, 22.306], [-5.206, 4.83, 22.274], [5.07, 6.65, 22.915], [-2.612, 8.454, 22.92], [-2.607, 4.834, 22.942]]}, "structure_relaxed_in_r2scan": {"lattice_angstrom": [[7.707, 5.45, 0.0], [-7.707, 5.45, 0.0], [-5.118, -1.835, 39.986]], "species": ["Ti", "Ti", "Ti", "Si", "Si", "Si", "Si", "Si", "Si", "Si", "Si", "Si", "Si", "Si", "Si", "Ti", "Ti", "Ti", "Ti", "Ti", "Ti", "P", "P", "Ga", "P", "Ga", "P", "P", "P", "Ga", "Ga", "P", "P", "Ga", "P", "Ga", "Ga", "P", "Ga", "Ga", "Ga", "Ga", "Ga", "P", "P", "P", "P", "Ga", "P", "Ga", "P", "Ga", "P", "Ga", "P", "Ga", "P", "Ga", "P", "Ga", "P", "Ga", "P", "Ga", "P", "Ga", "P", "Ga", "P", "Ga", "P", "Ga", "P", "Ga", "P", "Ga", "P", "Ga", "P", "Ga", "P", "Ga", "P", "Ga", "P", "Ga", "P", "Ga", "P", "Ga", "P", "Ga", "P", "Ga", "P", "Ga", "P", "Ga", "P", "Ga", "P", "Ga", "P", "P", "P", "P", "P", "Ga", "Ga", "Ga", "Ga", "Ga", "Ga", "P", "Ga", "P", "Ga", "P", "P", "Ga", "Ga", "P", "P", "P", "Ga", "P", "Ga", "P", "P", "Ti", "Ti", "Ti", "Ti", "Ti", "Ti", "Si", "Si", "Si", "Si", "Si", "Si", "Si", "Si", "Si", "Si", "Si", "Si", "Ti", "Ti", "Ti", "Ti", "Ti", "Ti", "Si", "Si", "Si", "Si", "Si", "Si", "Si", "Si", "Si", "Si", "Si", "Si", "Ti", "Ti", "Ti", "Ti", "Ti", "Ti", "Si", "Si", "Si", "Si", "Si", "Si", "Si", "Si", "Si", "Si", "Si", "Si", "Ti", "Ti", "Ti"], "cartesian_positions_angstrom": [[-1.852, 8.535, -16.776], [-1.853, 4.808, -16.753], [5.838, 6.664, -16.677], [0.794, 4.9, -16.095], [0.792, 8.446, -16.087], [0.742, 1.189, -16.072], [-3.85, 6.694, -15.841], [3.806, 4.833, -15.642], [-3.865, 3.035, -15.587], [-1.582, 6.714, -15.076], [5.963, 4.798, -14.695], [-1.705, 3.036, -14.651], [-6.104, 4.766, -14.565], [1.52, 3.036, -14.572], [1.653, 6.723, -14.336], [-3.529, 5.07, -13.94], [-3.559, 8.344, -13.943], [4.235, 6.543, -13.809], [-0.265, 4.974, -13.762], [-0.244, 8.445, -13.743], [-0.187, 1.061, -13.656], [-5.43, 6.741, -13.166], [-1.891, 6.644, -12.848], [1.903, 8.192, -11.79], [3.835, 4.44, -11.77], [-1.915, 2.401, -11.703], [0.02, 9.884, -11.705], [-3.792, 3.964, -11.694], [-0.006, 3.942, -11.536], [2.052, 2.853, -11.343], [-1.944, 8.585, -11.332], [1.872, 6.853, -9.754], [-1.934, 6.865, -9.656], [-3.802, 5.362, -9.724], [5.79, 6.808, -9.564], [-0.016, 5.434, -9.685], [3.831, 5.529, -9.619], [-5.688, 6.788, -9.555], [0.03, 10.959, -9.564], [1.931, 8.159, -7.764], [-1.911, 2.729, -7.678], [-1.939, 8.177, -7.688], [1.939, 2.729, -7.66], [3.844, 4.105, -7.722], [-3.838, 4.076, -7.733], [0.01, 9.521, -7.704], [0.006, 4.101, -7.714], [-3.856, 5.438, -5.796], [1.931, 6.823, -5.802], [0.001, -0.004, -5.777], [-1.929, 6.806, -5.775], [0.011, 5.452, -5.784], [-1.92, 1.361, -5.765], [3.855, 5.459, -5.781], [1.928, 1.354, -5.759], [-1.927, 8.175, -3.854], [-3.854, 4.088, -3.854], [1.927, 2.725, -3.854], [0.0, 9.538, -3.854], [1.927, 8.175, -3.854], [0.0, 4.088, -3.854], [-1.927, 2.725, -3.854], [3.854, 4.088, -3.854], [0.0, 0.0, -1.927], [-1.927, 6.812, -1.927], [3.854, 5.45, -1.927], [1.927, 1.362, -1.927], [-3.854, 5.45, -1.927], [1.927, 6.812, -1.927], [0.0, 5.45, -1.927], [-1.927, 1.362, -1.927], [1.927, 2.725, 0.0], [0.0, 9.538, 0.0], [-1.927, 2.725, 0.0], [3.854, 4.088, 0.0], [-1.927, 8.175, 0.0], [-3.854, 4.088, 0.0], [1.927, 8.175, 0.0], [0.0, 4.088, 0.0], [3.854, 5.45, 1.927], [1.927, 1.362, 1.927], [0.0, 5.45, 1.927], [-1.927, 1.362, 1.927], [0.0, 0.0, 1.927], [-1.927, 6.812, 1.927], [-3.854, 5.45, 1.927], [1.927, 6.812, 1.927], [-1.927, 2.725, 3.854], [3.854, 4.088, 3.854], [1.927, 8.175, 3.854], [0.0, 4.088, 3.854], [1.927, 2.725, 3.854], [0.0, 9.538, 3.854], [-1.927, 8.175, 3.854], [-3.854, 4.088, 3.854], [-0.002, 5.443, 5.778], [-1.932, 1.37, 5.8], [-3.852, 5.435, 5.796], [1.92, 6.807, 5.763], [3.852, 5.456, 5.781], [1.929, 1.352, 5.773], [-0.011, -0.0, 5.784], [-1.928, 6.801, 5.757], [-0.007, 9.544, 7.711], [-0.011, 4.064, 7.701], [-3.871, 4.068, 7.73], [3.862, 4.097, 7.72], [-1.94, 8.172, 7.658], [1.937, 2.72, 7.687], [1.91, 8.172, 7.677], [-1.933, 2.703, 7.764], [-0.032, 5.499, 9.562], [3.874, 5.518, 9.617], [-2.023, 6.778, 9.55], [0.013, 10.874, 9.682], [1.915, 6.797, 9.562], [-3.908, 5.351, 9.721], [-5.776, 6.854, 9.651], [5.832, 6.842, 9.75], [1.94, 3.122, 11.325], [-2.057, 8.289, 11.338], [-0.001, 9.379, 11.528], [-3.921, 3.95, 11.689], [-0.025, 4.415, 11.696], [1.908, 7.84, 11.699], [3.867, 4.428, 11.768], [-1.911, 2.724, 11.789], [-5.826, 6.629, 12.838], [-2.288, 6.722, 13.156], [0.178, 6.497, 13.649], [0.234, 2.983, 13.734], [0.253, 10.41, 13.753], [3.46, 6.522, 13.797], [3.55, 2.882, 13.934], [-4.193, 5.053, 13.931], [6.043, 6.715, 14.31], [-1.532, 8.471, 14.565], [-1.618, 4.751, 14.553], [1.691, 8.467, 14.64], [1.732, 4.783, 14.692], [-6.136, 6.7, 15.066], [-3.856, 3.014, 15.573], [3.89, 4.816, 15.634], [-3.869, 6.68, 15.83], [-0.756, 6.621, 16.06], [-0.81, 2.979, 16.075], [-0.804, 10.331, 16.086], [1.851, 6.645, 16.668], [-5.871, 4.792, 16.74], [1.834, 3.072, 16.766], [5.145, 6.657, 17.008], [-2.535, 8.478, 17.048], [-2.565, 4.825, 17.026], [0.049, 1.204, 17.65], [0.068, 8.462, 17.612], [0.053, 4.832, 17.637], [-4.547, 6.664, 18.068], [3.241, 8.444, 17.942], [3.242, 4.856, 17.969], [-2.279, 6.646, 18.846], [-2.262, 3.011, 18.837], [5.451, 4.848, 18.842], [0.874, 6.643, 19.186], [0.864, 3.036, 19.22], [0.868, 10.27, 19.199], [3.473, 6.651, 19.839], [3.478, 3.036, 19.852], [-4.241, 4.82, 19.836], [-0.904, 1.217, 20.122], [-0.902, 8.446, 20.131], [-0.909, 4.843, 20.138], [-6.004, 6.658, 20.761], [1.701, 8.447, 20.76], [1.694, 4.844, 20.794], [-2.878, 6.638, 21.138], [-2.88, 3.026, 21.124], [4.846, 4.838, 21.13], [-0.672, 6.632, 22.029], [-0.677, 3.038, 22.01], [-0.593, 10.287, 21.903], [2.506, 6.644, 22.362], [2.512, 3.019, 22.339], [-5.184, 4.828, 22.32], [5.107, 6.662, 22.928], [-2.574, 8.459, 22.944], [-2.574, 4.836, 22.966]]}}], "notes_on_the_results": {"notes": ["in cell 1 the two interfaces together are rich in the semiconductor's anions, as the search could choose among a face's endings and add atoms; a real contact with fewer to draw on could have another barrier", "the search could add or remove atoms at the chemical potentials given, as if from a reservoir, and the interface energy includes what that gained; had the two crystals been their only source, with pure elements left over, the same cells would give 1.57 J/m², or less if those elements reacted in turn"]}, "run_times": ["structure search with the learned potential PET-MAD (186 atoms): 654 s on 16 vCPUs (Intel Xeon).", "r²SCAN relaxation in our DFT code (186 atoms): 142 s on 16 vCPUs (AMD EPYC).", "r²SCAN single point in our DFT code (186 atoms): 912 s on 60 vCPUs (Intel Xeon)."]}